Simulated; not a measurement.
{"formula": "Th2Se5", "space_group": "Pbcn", "property": "relaxed structure and ground state", "method": {"name": "BEEF-vdW", "program": "VASP 6.6.1", "in_general": "The crystal is relaxed with density functional theory in VASP, a plane-wave PAW code, using BEEF-vdW, a nonlocal van der Waals functional that was trained on molecules, solids and surfaces, with spin. DFT starts from a learned potential's guess (PET-MAD or PET-OMat) where that lies near the starting structure, and from the starting structure too where the guess goes far. A few collinear magnetic orders are tried wherever a moment survives, and the relaxation keeps the starting symmetry unless such an order lowers it. All this is at 0 K, for perfectly ordered crystals, without zero-point energy, spin–orbit coupling or a Hubbard U. VASP gives the energies, forces and stresses, and our own optimiser moves the atoms and the cell, with the stress corrected for the finite cutoff."}, "notes": ["Thorium has no stable isotope, so this crystal is radioactive."], "values": {"volume_Å3_per_atom": 25.16, "density_g_per_cm3": 8.1, "formation_energy_eV_per_atom": -1.541, "band_gap_eV": 0.68, "least_direct_gap_eV": 0.72, "magnetic_order": "none"}, "structure": {"cell": {"a": 8.073, "b": 10.803, "c": 8.077}, "sites": [["Th", "8d", 0.2595, 0.1477, -0.0097], ["Se", "4c", 0, 0.7497, 0.25], ["Se", "8d", 0.1122, 0.1024, 0.3617], ["Se", "8d", 0.1308, 0.3936, 0.1185]], "relaxed_in": "BEEF-vdW", "starting_structure": "a measured one from the Crystallography Open Database", "before_relaxation": {"space_group": "Pbcn", "cell": {"a": 7.922, "b": 10.715, "c": 7.938}, "sites": [["Th", "8d", 0.245, 0.147, 0.007], ["Se", "4c", 0, 0.755, 0.25], ["Se", "8d", 0.1, 0.112, 0.372], ["Se", "8d", 0.14, 0.4, 0.129]]}}, "measured": ["Measured at an unlisted temperature: a = 7.922 Å, b = 10.715 Å and c = 7.938 Å (Zeitschrift für Kristallographie 214, 341, 1999; COD 8103517). The relaxed volume is 4.5% larger. In the measured cell, the relaxed fractional coordinates put every atom within 0.18 Å of its measured place."], "notes_on_the_results": {"notes": ["Relaxed Th₂Se₅: space group Pbcn, 28 atoms in the primitive cell, 25.16 Å³ per atom, 8.10 g/cm³", "Neighbours: Th has 10 Se at 3.03 to 3.27 Å. Se1 has 4 Th at 3.06 Å. Se2 has 2 Se at 2.56 and 2.93 Å and 4 Th at 3.07 to 3.27 Å. Se3 has 2 Se at 2.93 and 3.00 Å and 4 Th (1 at 3.03, 1 at 3.06 and 2 at 3.16 Å).", "DFT ends in this structure both from the starting structure and from a learned potential's guess.", "Formation energy: −1.541 eV per atom, from fcc Th (space group Fm-3m) and trigonal Se (space group P3_121).", "Magnetism: no moments survive from a start with parallel spins.", "Band gap (BEEF-vdW): 0.68 eV, indirect, from a point near k = (0.44, 0.5, 0.06) to a point near k = (0.31, 0.04, 0.2). The least direct gap is 0.72 eV, at a point near k = (0.45, 0.01, 0.05). Here k is in the reciprocal axes of the conventional cell."]}, "run_times": {"this_calculation": ["The learned potential PET-MAD, first guess at the structure, which DFT may not use (28 atoms): 11 s on 4 vCPUs (Intel Xeon).", "VASP, BEEF-vdW single point, 3 runs (28 atoms): from 3.1 min (8 k-points, spin-polarised, light settings) to 4.3 min (36 k-points) on 32 vCPUs, summing to 11 min.", "The learned potential PET-OMat, finite-difference Hessian to precondition DFT's relaxation, 6 runs (28 atoms): 7 to 10 s each on 4 vCPUs (AMD EPYC), summing to 51 s.", "VASP, BEEF-vdW relaxation, 6 runs (28 atoms): from 5.5 min (8 k-points, 5 steps) to 21 min (36 k-points, 6 steps) on 32 vCPUs, summing to 63 min.", "VASP, BEEF-vdW single point with band energies (28 atoms, 36 k-points, bands at 429 k-points): 64 min on 32 vCPUs (AMD EPYC).", "Together these used 74 vCPU-hours."]}}